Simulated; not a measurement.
{"formula": "Sc3TaAl8", "space_group": "R3m", "property": "orbital make-up of the electronic states", "method": {"name": "r²SCAN, with Löwdin's projections of the states", "program": "our DFT code", "known_error": "In our tests on 61 crystals, our DFT code and VASP agreed within 0.05 eV on a centre and 1 point on a share nine times in ten, but another choice of orbitals often changes a share by 10 to 60% of itself, and typically moves a centre by 0.1 eV, or by 0.3 for an early metal's d and 0.7 for a metal's p."}, "notes": ["Our DFT code projects the states on free atoms' orbitals, made orthogonal by Löwdin's method, and our own script averages over energy, so counts and shares are approximate.", "A shell's centre is the mean energy of the middle 80% of its filled states, over all its element's atoms, and its marks are the means around their 10% and 90% points. Its count includes its share of the bonds, so a formally empty shell has one too.", "Energies are from the Fermi level, and states are counted down to −17 eV. A shell may have gaps between its marks, so its centre is a mean and needn't be a level. Weight in a distant band can pull a mark far out, and the centre too.", "Densities of states are of both spins, and are converged to about 5%, except beside narrow peaks and in dips. Those at the Fermi level are averaged over about 0.1 eV, so beside a steep edge they take in its tail.", "The rest of the states lies in shells that aren't named, such as most elements' outer s, or in no orbital, as between the atoms. Most metals' empty p shells aren't projected on, so their neighbours' counts and shares take in part of that weight.", "The d shell of Sc is wide enough to take in part of the neighbours' states, so its weight in the filled states and at the Fermi level can be too high.", "These states are calculated without spin–orbit coupling, which would split Ta 5d."], "values": {"filled_shells": {"Sc 3d": {"electrons_per_atom": 1.9, "centre_eV": -1.61, "lower_mark_eV": -4.8, "upper_mark_eV": -0.3}, "Ta 5d": {"electrons_per_atom": 4.1, "centre_eV": -1.78, "lower_mark_eV": -4.6, "upper_mark_eV": -0.4}, "Al 3p": {"electrons_per_atom": 2.4, "centre_eV": -3.77, "lower_mark_eV": -8.0, "upper_mark_eV": -1.0}}, "states_at_the_fermi_level_per_eV_per_atom": 0.37, "mean_states_per_eV_per_atom_in_ranges_from_the_fermi_level": {"−1.5 to 0 eV": 0.54, "−0.3 to 0 eV": 0.35, "0 to 0.3 eV": 0.33, "0 to 1.5 eV": 0.55}, "shares_at_the_fermi_level_percent": {"Sc 3d": 48, "Al 3p": 19, "Ta 5d": 19, "the rest": 14}, "states_at_the_fermi_level_per_eV_per_atom_of_its_element": {"Sc 3d": 0.72, "Ta 5d": 0.84, "Al 3p": 0.11}}, "structure": {"cell": {"a": 5.264, "c": 25.837}, "sites": [["Sc", "3a", 0, 0, 0], ["Sc", "3a", 0, 0, 0.126], ["Sc", "3a", 0, 0, 0.5028], ["Ta", "3a", 0, 0, 0.626], ["Al", "3a", 0, 0, 0.3135], ["Al", "3a", 0, 0, 0.8136], ["Al", "9b", 0.1664, 0.8336, 0.8986], ["Al", "9b", 0.1673, 0.8327, 0.3951]], "relaxed_in": "r²SCAN", "starting_structure": "a calculated one from the Alexandria database"}, "ground_state": {"method": "r²SCAN", "program": "our DFT code", "energy_above_hull_meV_per_atom": 31, "magnetic_order": "none"}, "notes_on_the_results": {"notes": ["Within 1.5 eV of the Fermi level the density of states, per eV and atom and averaged over about 0.1 eV, is highest (0.87) at +1.10 eV. Within 1.5 eV of the Fermi level it is lowest (0.27) at +0.50 eV."]}, "run_times": {"this_property": ["Our DFT code, r²SCAN single point with density of states (12 atoms, 8×8×8 k-mesh, 15×15×15 k-mesh for the density of states): 39 s on 16 vCPUs (AMD EPYC)."]}}